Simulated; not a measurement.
{"series": "Wet etching of Hf(OH)F₂–OHf(OH)₃, with 3 further water molecules", "what_changes": "the etchant", "about": "These values are gathered from the members' own records, and the series may have further members that aren't given here. A pair of members is compared in the methods that have both. The methods disagree on it if two put it in opposite orders, each by more than any stated margin, and it's otherwise too close to tell if one is within that margin. Signs are counted likewise. A percentage is null where the mean size is within the margin. Agreement between methods doesn't show that they're right.", "quantities": [{"quantity": "the free-energy barrier at 25 °C, in kJ/mol, as the largest rise from the separate reactants, their complex or an intermediate", "methods_and_checks": ["Each cluster is a free molecule, whose name gives the bond that breaks after a dash, or as atoms 1 and 2 of its SMILES, and one step's rate isn't a film's etch rate. The functionals' values are def2-TZVPD single points by PySCF 2.15.1, in SMD water unless another continuum is named, on B3LYP-D4's structures, which a learned potential proposed, and with B3LYP-D4's vibrations. Any CCSD(T) is Psi4 1.11's DLPNO, with MP2's correction to the basis limit and ωB97M-V's solvation. The separate reactants are the cluster alone, and the etchant with its waters, each at 1 mol/L but for water, which is pure. Every method's barrier is along the path whose top is the lowest found by ωB97M-V, though it may start from a minimum beside that path, and every method's highest free energy is on that same path, which needn't be the lowest by the other methods. These calculations missed their check against measurements. ωB97M-V's barriers are 13 kJ/mol (17%) off on average for molecules in water, and order 49 of 53 clearly different pairs rightly, but its differences are about as far off as the measured ones are large. Against films' etch rates it's 27 kJ/mol (30%) off for Si, Ge and their compounds, and 44 (54%) too low for metals' oxides. It orders only 24 of 35 clear pairs of films rightly, and wrongly makes nitride faster than silica in dilute HF, and Ge slower than Si in H₂O₂.", "A metal starts with at most four neighbours here, fewer than it has in many solids, and so may react far more easily than its film. Its levels include its uptake of water, which is taken to be fast, so they aren't like for like with a nonmetal's. It can take up only the case's own few waters, which it shares with any second metal, so it may still have too few.", {"for": ["OH⁻", "H₃O⁺ (hydrolysis)"], "about": "Water's own path also runs in such a bath, so a barrier above water's doesn't mean that this etchant slows the step."}, {"for": ["HF with H₃O⁺", "HCl"], "about": "The etchant's parts start together, and the cost of bringing them together from a dilute bath is left out."}], "members": [{"member": "water", "note": "Hydrolysis.", "ωB97M-V": 62.8, "PBE0-D3(BJ)": 55.0, "r²SCAN-D4": 55.6, "LC-ωPBE-D3(BJ)": 62.1, "ωB97M-V in C-PCM": 73.1}, {"member": "OH⁻", "note": "Hydrolysis.", "ωB97M-V": 64.8, "PBE0-D3(BJ)": 58.6, "r²SCAN-D4": 59.9, "LC-ωPBE-D3(BJ)": 66.1, "ωB97M-V in C-PCM": 75.4}, {"member": "H₃O⁺ (hydrolysis)", "note": "Hydrolysis.", "ωB97M-V": 69.7, "PBE0-D3(BJ)": 62.8, "r²SCAN-D4": 64.4, "LC-ωPBE-D3(BJ)": 69.2, "ωB97M-V in C-PCM": 73.7}, {"member": "HF", "note": "Binding first.", "ωB97M-V": 63.2, "PBE0-D3(BJ)": 57.7, "r²SCAN-D4": 58.7, "LC-ωPBE-D3(BJ)": 65.1, "ωB97M-V in C-PCM": 73.9}, {"member": "F⁻", "note": "Binding first.", "ωB97M-V": 71.9, "PBE0-D3(BJ)": 67.0, "r²SCAN-D4": 68.1, "LC-ωPBE-D3(BJ)": 75.0, "ωB97M-V in C-PCM": 86.9}, {"member": "HF₂⁻", "note": "Binding first.", "ωB97M-V": 58.6, "PBE0-D3(BJ)": 62.2, "r²SCAN-D4": 56.8, "LC-ωPBE-D3(BJ)": 61.8, "ωB97M-V in C-PCM": 59.5}, {"member": "HF with H₃O⁺", "note": "Binding first. Its zero leaves out the coming together of HF and H₃O⁺ from a dilute bath, whose free energy is +21 kJ/mol by ωB97M-V at 1 mol/L, from three waters round each. Its record lists a doubt.", "ωB97M-V": 56.8, "PBE0-D3(BJ)": 63.2, "r²SCAN-D4": 57.4, "LC-ωPBE-D3(BJ)": 61.5, "ωB97M-V in C-PCM": 45.0}, {"member": "H₃PO₄", "note": "Binding first.", "ωB97M-V": 56.5, "PBE0-D3(BJ)": 48.5, "r²SCAN-D4": 47.5, "LC-ωPBE-D3(BJ)": 53.3, "ωB97M-V in C-PCM": 94.3}, {"member": "HCl", "note": "Binding first. Its zero leaves out the coming together of Cl⁻ and H₃O⁺ from a dilute bath, whose free energy is +22 kJ/mol by ωB97M-V at 1 mol/L, from three waters round each.", "ωB97M-V": 67.8, "PBE0-D3(BJ)": 61.1, "r²SCAN-D4": 61.9, "LC-ωPBE-D3(BJ)": 68.1, "ωB97M-V in C-PCM": 75.0}, {"member": "H₂O₂, keeping its O–O bond", "note": "Binding first.", "ωB97M-V": 67.5, "PBE0-D3(BJ)": 60.8, "r²SCAN-D4": 62.6, "LC-ωPBE-D3(BJ)": 67.8, "ωB97M-V in C-PCM": 74.2}], "agreement": {"margin": 4.0, "all methods": {"on_each_member's_sign": {"agree": 10, "disagree": 0}, "on_each_pair's_order": {"agree": 6, "disagree": 14, "too_close_to_tell": 25}}, "PBE0-D3(BJ) against ωB97M-V": {"on_each_member's_sign": {"agree": 10, "disagree": 0}, "on_each_pair's_order": {"agree": 18, "disagree": 5, "too_close_to_tell": 22}, "mean_difference": -4.27, "mean_absolute_difference_as_percent_of_the_mean_size": 9.8, "mean_absolute_difference_in_changes_between_members_as_percent_of_their_mean_size": 76.9}, "r²SCAN-D4 against ωB97M-V": {"on_each_member's_sign": {"agree": 10, "disagree": 0}, "on_each_pair's_order": {"agree": 25, "disagree": 0, "too_close_to_tell": 20}, "mean_difference": -4.67, "mean_absolute_difference_as_percent_of_the_mean_size": 7.5, "mean_absolute_difference_in_changes_between_members_as_percent_of_their_mean_size": 47.2}, "LC-ωPBE-D3(BJ) against ωB97M-V": {"on_each_member's_sign": {"agree": 10, "disagree": 0}, "on_each_pair's_order": {"agree": 26, "disagree": 0, "too_close_to_tell": 19}, "mean_difference": 1.04, "mean_absolute_difference_as_percent_of_the_mean_size": 3.0, "mean_absolute_difference_in_changes_between_members_as_percent_of_their_mean_size": 42.1}, "ωB97M-V in C-PCM against ωB97M-V": {"on_each_member's_sign": {"agree": 10, "disagree": 0}, "on_each_pair's_order": {"agree": 19, "disagree": 7, "too_close_to_tell": 19}, "mean_difference": 9.14, "mean_absolute_difference_as_percent_of_the_mean_size": 18.0, "mean_absolute_difference_in_changes_between_members_as_percent_of_their_mean_size": 204.2}}}, {"quantity": "the path's highest free energy above the separate reactants at 25 °C, in kJ/mol", "methods_and_checks": ["Each cluster is a free molecule, whose name gives the bond that breaks after a dash, or as atoms 1 and 2 of its SMILES, and one step's rate isn't a film's etch rate. The functionals' values are def2-TZVPD single points by PySCF 2.15.1, in SMD water unless another continuum is named, on B3LYP-D4's structures, which a learned potential proposed, and with B3LYP-D4's vibrations. Any CCSD(T) is Psi4 1.11's DLPNO, with MP2's correction to the basis limit and ωB97M-V's solvation. The separate reactants are the cluster alone, and the etchant with its waters, each at 1 mol/L but for water, which is pure. Every method's barrier is along the path whose top is the lowest found by ωB97M-V, though it may start from a minimum beside that path, and every method's highest free energy is on that same path, which needn't be the lowest by the other methods. These calculations missed their check against measurements. ωB97M-V's barriers are 13 kJ/mol (17%) off on average for molecules in water, and order 49 of 53 clearly different pairs rightly, but its differences are about as far off as the measured ones are large. Against films' etch rates it's 27 kJ/mol (30%) off for Si, Ge and their compounds, and 44 (54%) too low for metals' oxides. It orders only 24 of 35 clear pairs of films rightly, and wrongly makes nitride faster than silica in dilute HF, and Ge slower than Si in H₂O₂.", "A metal starts with at most four neighbours here, fewer than it has in many solids, and so may react far more easily than its film. Its levels include its uptake of water, which is taken to be fast, so they aren't like for like with a nonmetal's. It can take up only the case's own few waters, which it shares with any second metal, so it may still have too few.", {"for": ["OH⁻", "H₃O⁺ (hydrolysis)"], "about": "Water's own path also runs in such a bath, so a barrier above water's doesn't mean that this etchant slows the step."}, {"for": ["HF with H₃O⁺", "HCl"], "about": "The etchant's parts start together, and the cost of bringing them together from a dilute bath is left out."}], "members": [{"member": "water", "ωB97M-V": -71.6, "PBE0-D3(BJ)": -47.1, "r²SCAN-D4": -67.5, "LC-ωPBE-D3(BJ)": -68.0, "ωB97M-V in C-PCM": -112.7}, {"member": "OH⁻", "ωB97M-V": -113.4, "PBE0-D3(BJ)": -83.0, "r²SCAN-D4": -103.4, "LC-ωPBE-D3(BJ)": -103.5, "ωB97M-V in C-PCM": -172.7}, {"member": "H₃O⁺ (hydrolysis)", "ωB97M-V": -80.8, "PBE0-D3(BJ)": -53.5, "r²SCAN-D4": -70.0, "LC-ωPBE-D3(BJ)": -75.0, "ωB97M-V in C-PCM": -118.8}, {"member": "HF", "ωB97M-V": -85.7, "PBE0-D3(BJ)": -60.1, "r²SCAN-D4": -76.6, "LC-ωPBE-D3(BJ)": -83.5, "ωB97M-V in C-PCM": -123.1}, {"member": "F⁻", "ωB97M-V": -75.8, "PBE0-D3(BJ)": -51.7, "r²SCAN-D4": -71.6, "LC-ωPBE-D3(BJ)": -70.8, "ωB97M-V in C-PCM": -136.2}, {"member": "HF₂⁻", "ωB97M-V": -75.2, "PBE0-D3(BJ)": -53.8, "r²SCAN-D4": -77.2, "LC-ωPBE-D3(BJ)": -69.3, "ωB97M-V in C-PCM": -125.5}, {"member": "HF with H₃O⁺", "ωB97M-V": -141.0, "PBE0-D3(BJ)": -99.7, "r²SCAN-D4": -123.8, "LC-ωPBE-D3(BJ)": -128.8, "ωB97M-V in C-PCM": -190.6}, {"member": "H₃PO₄", "ωB97M-V": -101.4, "PBE0-D3(BJ)": -82.8, "r²SCAN-D4": -97.6, "LC-ωPBE-D3(BJ)": -103.1}, {"member": "HCl", "ωB97M-V": -95.6, "PBE0-D3(BJ)": -66.0, "r²SCAN-D4": -80.6, "LC-ωPBE-D3(BJ)": -90.8, "ωB97M-V in C-PCM": -143.3}, {"member": "H₂O₂, keeping its O–O bond", "ωB97M-V": -72.6, "PBE0-D3(BJ)": -47.4, "r²SCAN-D4": -76.7, "LC-ωPBE-D3(BJ)": -64.1, "ωB97M-V in C-PCM": -115.6}]}, {"quantity": "the free energy of the whole reaction with the neutral reagent, between separate molecules with no explicit water at 25 °C, in kJ/mol", "methods_and_checks": ["Each cluster is a free molecule, whose name gives the bond that breaks after a dash, or as atoms 1 and 2 of its SMILES, and one step's rate isn't a film's etch rate. The functionals' values are def2-TZVPD single points by PySCF 2.15.1, in SMD water unless another continuum is named, on B3LYP-D4's structures, which a learned potential proposed, and with B3LYP-D4's vibrations. Any CCSD(T) is Psi4 1.11's DLPNO, with MP2's correction to the basis limit and ωB97M-V's solvation. The separate reactants are the cluster alone, and the etchant with its waters, each at 1 mol/L but for water, which is pure.", "Against eight measured equilibria, ωB97M-V's net reactions are 28 kJ/mol (109%) too favourable for the four in which HF replaces a borate's OH, and 6 (47%) off on average for the rest.", {"for": ["HF"], "about": "Against the NBS tables (Wagman et al., J. Phys. Chem. Ref. Data 11, Suppl. 2, 1982), ωB97M-V in SMD hydrates a lone HF 14 kJ/mol (43%) too weakly, and a water 4 kJ/mol (16%) too strongly, which by itself makes the side with HF too high."}], "members": [{"member": "water", "ωB97M-V": 4.8, "PBE0-D3(BJ)": 6.9, "r²SCAN-D4": 7.0, "LC-ωPBE-D3(BJ)": 3.9, "CCSD(T)": 12.1, "ωB97M-V in C-PCM": -0.6}, {"member": "HF", "ωB97M-V": -42.6, "PBE0-D3(BJ)": -39.4, "r²SCAN-D4": -42.6, "LC-ωPBE-D3(BJ)": -45.9, "CCSD(T)": -34.7, "ωB97M-V in C-PCM": -39.4}, {"member": "H₃PO₄", "ωB97M-V": -11.1, "PBE0-D3(BJ)": -9.4, "r²SCAN-D4": -6.3, "LC-ωPBE-D3(BJ)": -15.2, "CCSD(T)": -6.4, "ωB97M-V in C-PCM": -4.3}, {"member": "HCl", "ωB97M-V": -16.8, "PBE0-D3(BJ)": -18.8, "r²SCAN-D4": -16.6, "LC-ωPBE-D3(BJ)": -16.1, "CCSD(T)": -9.5, "ωB97M-V in C-PCM": -20.5}, {"member": "H₂O₂, keeping its O–O bond", "ωB97M-V": 7.6, "PBE0-D3(BJ)": 12.2, "r²SCAN-D4": 4.5, "LC-ωPBE-D3(BJ)": 10.9, "CCSD(T)": 9.1, "ωB97M-V in C-PCM": 1.2}], "agreement": {"margin": 4.0, "all methods": {"on_each_member's_sign": {"agree": 3, "disagree": 0, "too_close_to_tell": 2}, "on_each_pair's_order": {"agree": 7, "disagree": 0, "too_close_to_tell": 3}}, "PBE0-D3(BJ) against ωB97M-V": {"on_each_member's_sign": {"agree": 5, "disagree": 0}, "on_each_pair's_order": {"agree": 9, "disagree": 0, "too_close_to_tell": 1}, "mean_difference": 1.92, "mean_absolute_difference_as_percent_of_the_mean_size": 16.4, "mean_absolute_difference_in_changes_between_members_as_percent_of_their_mean_size": 12.0}, "r²SCAN-D4 against ωB97M-V": {"on_each_member's_sign": {"agree": 5, "disagree": 0}, "on_each_pair's_order": {"agree": 9, "disagree": 0, "too_close_to_tell": 1}, "mean_difference": 0.82, "mean_absolute_difference_as_percent_of_the_mean_size": 12.4, "mean_absolute_difference_in_changes_between_members_as_percent_of_their_mean_size": 14.8}, "LC-ωPBE-D3(BJ) against ωB97M-V": {"on_each_member's_sign": {"agree": 4, "disagree": 0, "too_close_to_tell": 1}, "on_each_pair's_order": {"agree": 8, "disagree": 0, "too_close_to_tell": 2}, "mean_difference": -0.86, "mean_absolute_difference_as_percent_of_the_mean_size": 14.8, "mean_absolute_difference_in_changes_between_members_as_percent_of_their_mean_size": 15.4}, "CCSD(T) against ωB97M-V": {"on_each_member's_sign": {"agree": 5, "disagree": 0}, "on_each_pair's_order": {"agree": 8, "disagree": 0, "too_close_to_tell": 2}, "mean_difference": 5.74, "mean_absolute_difference_as_percent_of_the_mean_size": 34.6, "mean_absolute_difference_in_changes_between_members_as_percent_of_their_mean_size": 12.6}, "ωB97M-V in C-PCM against ωB97M-V": {"on_each_member's_sign": {"agree": 3, "disagree": 0, "too_close_to_tell": 2}, "on_each_pair's_order": {"agree": 8, "disagree": 0, "too_close_to_tell": 2}, "mean_difference": -1.1, "mean_absolute_difference_as_percent_of_the_mean_size": 30.8, "mean_absolute_difference_in_changes_between_members_as_percent_of_their_mean_size": 28.7}}}]}